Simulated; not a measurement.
{"formula": "Y2Si2O7", "space_group": "P2_1/m", "property": "effective masses", "method": {"name": "r²SCAN without spin–orbit coupling or phonons, as the bare bands' conductivity masses, averaged over each edge's carriers at 300 K", "program": "The DFT code and BoltzTraP2 26.3.1"}, "notes": ["A carrier's mass is the harmonic mean over directions.", "The distance to the next band is the least at one k-point, among the states within 0.1 eV of the edge.", "Coordinates of k are in the reciprocal axes of the conventional cell.", "The remaining notes are on the crystal's structure and ground state.", "A real form can lie above another if it is made at high pressure or temperature. DFT can also misrank two forms, as r²SCAN puts rutile above anatase, and hcp Co above bcc.", "The gap in r²SCAN is typically 20 to 30% too narrow, by our tests."], "caution": "Some of these results are doubtful; see the notes after them.", "values": {"electron_mass_mₑ": 0.51, "electron_masses_by_direction_mₑ": {"at 36° from the normal to the ab plane": 0.48, "along b": 0.5, "at 36° from a": 0.55}, "electron_density_of_states_mass_mₑ": 0.5, "effective_density_of_conduction_states_at_300_K_per_cm3": 8.8e+18, "conduction_bottom_at": "Γ", "distance_to_the_next_conduction_band_eV": 0.44, "hole_mass_mₑ": 5.6, "hole_masses_by_direction_mₑ": {"along b": 2.8, "at 30° from c": 8.5, "at 30° from the normal to the bc plane": 19}, "hole_density_of_states_mass_mₑ": 6.9, "effective_density_of_valence_states_at_300_K_per_cm3": 4.6e+20, "valence_top_at": "zone-boundary point k = (0.5, 0, 0)", "distance_to_the_next_valence_band_eV": 0.04}, "structure": {"cell": {"a": 5.038, "b": 8.074, "c": 7.342, "beta": 108.82}, "sites": [["Y", "4f", 0.2296, 0.008, 0.2521], ["Si", "2e", 0.1532, 0.25, 0.5731], ["Si", "2e", 0.7131, 0.25, 0.1325], ["O", "2e", 0.428, 0.25, 0.1856], ["O", "2e", 0.9287, 0.25, 0.6871], ["O", "2e", 0.9897, 0.25, 0.3354], ["O", "4f", 0.2173, 0.5847, 0.9664], ["O", "4f", 0.3304, 0.0805, 0.5934]], "relaxed_in": "r²SCAN", "starting_structure": "a calculated one from the Materials Project"}, "ground_state": {"method": "r²SCAN", "program": "dft", "energy_above_hull_meV_per_atom": 6, "magnetic_order": "none"}, "notes_on_the_results": {"notes": ["The remaining notes are on the crystal's structure and ground state.", "The crystal lies 6 meV per atom above another structure of this formula, a measured one (COD 2013549) in space group C2/m."], "on_the_method": {"known_error": "We have no test on bands as narrow as its holes', whose masses depend strongly on the functional, and whose real carriers often hop as small polarons, while in our tests the electrons' masses of 12 semiconductors were 8% off HSE06's."}}, "run_times": {"this_property": ["r²SCAN single point with band energies, 5 runs (22 atoms, 36 k-points): from 8 s (bands at 65 k-points) to 40 s (bands at 320 k-points) on 16 vCPUs, summing to 2.2 min.", "r²SCAN single point with band energies (22 atoms, 36 k-points, bands at 1 k-point): 8 s on 4 vCPUs (AMD EPYC).", "BoltzTraP2, band interpolation and Boltzmann transport (22 atoms, 7 bands, 548 irreducible k-points): 9 s on 4 vCPUs (Intel Xeon).", "Together these used 36 vCPU-minutes."]}}